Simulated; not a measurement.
{"material": "amorphous SiO₂/largely crystalline HfO₂ with an oxide layer of 75% Ti and 25% C", "family": "dipole layers between amorphous silica and largely crystalline hafnia", "design": {"dopant": "Ti", "codopant": "C", "share": 25}, "added_cations_1e14_per_cm2": {"C": 1.81, "Ti": 5.44}, "method": "Learned potentials made this structure. NEP89 quenched the two films, and PET-MAD relaxed them, and then, with every mass set to 25 u, melted the middle of the stack at 5000 K, held it at 3200 K for 4.5 ps, cooled it to 1400 K in 9 ps and then to 100 K, and relaxed it. r²SCAN at 500 eV (PAW, Γ point, dipole correction) then relaxed it for up to 12 steps, towards 0.12 eV/Å. Atoms tagged 0 stayed where the potentials put them, and those tagged 2 moved as one body. The undoped stacks' and crystalline oxides' values were calculated beforehand in the DFT code, with the same PAW files. A threshold shift is the vacuum step of a blank, which is the same stack with a layer of HfO₂, less this stack's. In trials with C alone, no chain of bonds joined the silica to the hafnia in 12 of 16 cells. The shift of such a cell is that of two separate faces with the oxide between them, and not of a bonded gate stack. About half of the carbon was free CO₂.", "check_against_measurements": "This method missed its check: for six elements, differences between mean shifts were 0.32 V off, where 0.25 was allowed and predicting no change gives 0.44. That supports a large change's direction, and not its size. The other quantities are unchecked. No measured shift was compared for C. Measured with Ti alone, in other stacks: about +0.25 V for 1 nm of its oxide (Maeng et al., Applied Physics Letters 96, 082905, 2010).", "limits": "There is no silicon channel, gate metal or fixed charge, and the layer was put at the interface by hand. The potentials have no explicit long-range electrostatics. PET-MAD's energies favour large dipoles more than r²SCAN's do, so it probably exaggerates differences between layers. The slab's free faces can set its gap. The melt's height is fixed by an assumed volume for each oxide, which the added thickness mostly repeats.", "note": "This is one small glass. Its step scatters from glass to glass by 0.6 to 1.2 V, depending on the layer, so only the mean of many is a prediction. A state's shares are as the DFT code divides it among the atoms, and another division would give other shares.", "zero_of_the_shifts": "The blank only adds HfO₂ to HfO₂, which should shift nothing, yet its vacuum step lies 0.26 ± 0.05 V from that of the stack with no layer, for an unknown cause. So the zero of these shifts is unsure by about that much, and those from the blank were mostly more negative than the measured ones. This layer's mean shift is negative from the blank and positive from the stack with no layer, so the calculation doesn't show which way it moves a threshold.", "threshold_shift_of_all_cells_V": {"mean": -0.143, "standard_error": 0.059, "cells": 124, "mean_from_the_stack_with_no_layer": 0.131}, "r2SCAN": {"vacuum_step_hafnia_less_silica_eV": -3.658, "slab_gap_eV": 1.401, "highest_filled_state_shares": {"O": 0.95, "Si": 0.05, "Hf": 0.0, "Ti": 0.0, "C": 0.0}, "lowest_empty_state_shares": {"O": 0.19, "Si": 0.0, "Hf": 0.05, "Ti": 0.76, "C": 0.0}, "threshold_shift_V": 2.289, "largest_force_left_eV_per_angstrom": 1.311, "dopants": {"C": {"effective_coordination_number": 2.48, "oxygen_bond_angstrom": 1.221, "share_of_its_oxygens_on_Si": 0.0, "share_of_its_oxygens_on_Hf": 0.8}, "Ti": {"effective_coordination_number": 4.42, "oxygen_bond_angstrom": 1.879, "share_of_its_oxygens_on_Si": 0.4, "share_of_its_oxygens_on_Hf": 0.6}}, "Si_O_Si_bridges": 41, "oxygens_on_one_Si": 15, "O_O_bonds": 0}, "structure_from_the_learned_potentials": {"cell_angstrom": [10.5, 10.5, 29.0], "elements": "O O Si O O O O Si Si O O Si O O O Si O O Si Si Si O O Si O O O Si O O Si Si O O O O O Si Si O O O Si Si O O Si O O Si O O O O O O O O O Si O Si Si O O O O Si Si O O Si Hf O O O Hf Hf O O O Hf O Hf O Hf Hf O O Hf Hf O O O O Hf O O O O Hf Hf O Hf Hf O O O O O O O O O Hf Hf Hf Hf O O O O O Hf O O Hf O O O O Hf O O O Hf Hf O O O Hf O O O O O Ti Ti O O O O O O O O O O Ti C C Ti O O Ti O Ti O", "tags": "100010111010110001101101111100110011101101010001000101011110010100001000112212121111212222222122211212122112112211121222122111111112122211221221111111111111111111111111", "positions_angstrom": [[5.564, 1.723, 13.196], [0.514, 7.755, 7.938], [7.578, 5.099, 5.976], [5.448, 2.96, 7.33], [0.066, 0.281, 11.356], [6.96, 9.418, 5.759], [1.902, 1.378, 13.135], [5.514, 0.34, 12.395], [2.466, 0.644, 9.32], [1.35, 4.02, 5.392], [1.534, 9.359, 12.934], [0.034, 3.964, 6.376], [1.09, 1.464, 9.365], [2.609, 9.44, 15.603], [3.249, 5.728, 5.622], [6.077, 6.374, 8.23], [7.47, 6.648, 5.402], [9.825, 2.726, 10.744], [9.898, 1.182, 10.107], [3.808, 7.034, 6.386], [7.071, 8.566, 11.625], [8.172, 0.746, 10.451], [5.039, 7.69, 5.557], [8.906, 7.222, 16.397], [10.066, 6.406, 9.873], [4.27, 10.0, 13.203], [6.641, 9.043, 10.139], [5.192, 4.929, 10.595], [6.71, 7.757, 7.663], [0.316, 5.029, 7.568], [6.817, 0.167, 9.773], [1.513, 7.788, 12.658], [4.504, 6.445, 7.76], [2.979, 3.756, 7.463], [9.287, 0.444, 14.303], [2.718, 0.214, 10.897], [0.045, 7.149, 12.595], [4.164, 3.02, 8.287], [9.526, 6.696, 11.396], [7.085, 3.75, 14.54], [4.05, 3.232, 5.139], [2.06, 5.956, 9.138], [5.555, 2.891, 5.724], [1.545, 0.22, 12.028], [9.461, 0.794, 8.57], [3.743, 1.508, 8.696], [9.966, 0.881, 7.04], [8.962, 2.183, 15.787], [0.534, 10.145, 6.728], [2.902, 4.169, 5.872], [2.411, 9.718, 8.467], [6.123, 6.013, 9.802], [6.595, 4.036, 5.212], [5.564, 0.686, 10.786], [0.008, 2.388, 6.764], [6.296, 7.41, 12.539], [9.007, 5.246, 11.9], [1.39, 4.83, 11.405], [3.888, 5.685, 11.15], [0.559, 6.25, 8.579], [9.084, 4.483, 5.81], [4.061, 9.517, 14.75], [1.488, 8.949, 7.382], [4.63, 3.805, 9.598], [8.576, 0.774, 6.23], [6.12, 1.372, 5.549], [6.996, 5.216, 7.511], [7.029, 0.372, 6.485], [2.373, 5.934, 10.717], [2.605, 8.134, 6.496], [6.599, 0.377, 8.109], [6.583, 7.89, 6.039], [9.799, 0.099, 19.685], [8.3, 0.295, 18.386], [6.49, 5.593, 23.853], [1.571, 0.345, 22.047], [4.008, 3.701, 19.788], [2.682, 9.092, 22.329], [6.367, 2.486, 17.017], [9.348, 3.844, 21.848], [4.095, 5.644, 16.967], [1.96, 5.616, 17.93], [7.748, 7.618, 15.318], [1.664, 1.84, 18.005], [4.048, 2.095, 23.817], [7.761, 4.087, 16.299], [0.096, 0.342, 23.434], [4.101, 0.346, 21.853], [9.297, 2.095, 23.808], [2.685, 2.095, 22.337], [7.932, 5.592, 22.325], [9.295, 5.598, 23.804], [6.492, 9.088, 23.853], [2.924, 1.994, 20.231], [1.239, 2.093, 23.861], [5.347, 0.339, 23.438], [4.099, 3.842, 21.853], [8.147, 8.936, 20.207], [8.354, 3.366, 18.149], [6.818, 3.84, 22.046], [3.993, 7.683, 19.671], [5.346, 7.34, 23.431], [1.872, 5.42, 15.984], [5.346, 3.841, 23.439], [7.934, 2.092, 22.33], [8.33, 5.528, 20.221], [3.142, 5.713, 19.989], [1.569, 3.843, 22.047], [1.199, 2.306, 16.212], [0.138, 8.808, 19.756], [9.346, 7.342, 21.842], [6.818, 0.341, 22.043], [0.153, 2.057, 19.393], [3.504, 1.004, 17.888], [1.88, 2.829, 14.41], [0.094, 3.843, 23.436], [5.366, 3.618, 13.606], [2.682, 5.595, 22.331], [1.238, 5.595, 23.855], [9.35, 0.347, 21.846], [0.18, 5.539, 19.021], [4.096, 7.34, 21.847], [6.491, 2.089, 23.857], [4.343, 0.408, 19.768], [10.398, 7.995, 16.37], [2.361, 7.652, 18.019], [6.786, 9.019, 18.676], [8.165, 2.157, 20.255], [3.986, 2.491, 15.441], [2.956, 9.313, 20.139], [5.494, 2.245, 19.74], [0.093, 7.342, 23.428], [5.395, 7.654, 18.283], [1.565, 7.343, 22.036], [4.048, 9.091, 23.803], [7.932, 9.092, 22.323], [9.424, 3.833, 19.732], [5.218, 5.643, 14.392], [6.816, 7.342, 22.036], [1.24, 9.09, 23.853], [9.46, 7.236, 19.707], [9.298, 9.093, 23.798], [4.047, 5.595, 23.808], [2.387, 7.038, 13.826], [6.308, 5.441, 16.781], [5.864, 0.283, 18.267], [1.421, 8.912, 16.919], [3.282, 5.868, 14.822], [2.144, 7.463, 11.219], [0.852, 10.4, 17.86], [0.207, 3.482, 13.614], [4.68, 8.011, 14.936], [5.904, 4.272, 11.865], [5.459, 9.192, 20.204], [5.309, 4.729, 18.59], [9.056, 5.609, 16.351], [3.221, 4.303, 13.841], [5.077, 10.427, 15.648], [6.181, 7.175, 14.305], [5.229, 5.295, 17.439], [9.12, 1.324, 15.014], [4.835, 1.441, 16.557], [2.535, 3.722, 18.36], [8.386, 7.661, 17.949], [10.332, 3.982, 11.891], [8.519, 7.934, 11.402], [7.108, 1.831, 18.674], [6.811, 9.842, 12.636]]}, "structure_after_r2SCAN": {"cell_angstrom": [10.5, 10.5, 29.0], "elements": "O O Si O O O O Si Si O O Si O O O Si O O Si Si Si O O Si O O O Si O O Si Si O O O O O Si Si O O O Si Si O O Si O O Si O O O O O O O O O Si O Si Si O O O O Si Si O O Si Hf O O O Hf Hf O O O Hf O Hf O Hf Hf O O Hf Hf O O O O Hf O O O O Hf Hf O Hf Hf O O O O O O O O O Hf Hf Hf Hf O O O O O Hf O O Hf O O O O Hf O O O Hf Hf O O O Hf O O O O O Ti Ti O O O O O O O O O O Ti C C Ti O O Ti O Ti O", "tags": "100010111010110001101101111100110011101101010001000101011110010100001000112212121111212222222122211212122112112211121222122111111112122211221221111111111111111111111111", "positions_angstrom": [[5.81, 1.497, 13.104], [0.514, 7.755, 7.938], [7.578, 5.099, 5.976], [5.448, 2.96, 7.33], [0.093, 0.392, 11.394], [6.96, 9.418, 5.759], [1.885, 1.572, 13.066], [5.68, 0.158, 12.254], [2.472, 0.655, 9.297], [1.35, 4.02, 5.392], [1.671, 9.442, 12.904], [0.034, 3.964, 6.376], [1.093, 1.483, 9.369], [3.128, 9.225, 15.45], [3.249, 5.728, 5.622], [6.077, 6.374, 8.23], [7.47, 6.648, 5.402], [9.889, 2.824, 10.758], [9.93, 1.246, 10.092], [3.808, 7.034, 6.386], [7.451, 8.594, 11.502], [8.209, 0.903, 10.472], [5.039, 7.69, 5.557], [9.61, 7.075, 15.808], [10.152, 6.372, 9.933], [4.458, 9.762, 12.97], [7.03, 9.031, 10.019], [5.213, 4.931, 10.536], [6.71, 7.757, 7.663], [0.316, 5.029, 7.568], [6.963, 0.178, 9.707], [1.745, 7.868, 12.613], [4.504, 6.445, 7.76], [2.979, 3.756, 7.463], [9.589, -0.629, 14.013], [2.746, 0.268, 10.88], [0.31, 7.138, 12.704], [4.164, 3.02, 8.287], [9.777, 6.803, 11.466], [7.677, 3.538, 13.906], [4.05, 3.232, 5.139], [2.055, 5.896, 9.151], [5.555, 2.891, 5.724], [1.594, 0.32, 12.012], [9.461, 0.794, 8.57], [3.743, 1.508, 8.696], [9.966, 0.881, 7.04], [9.533, 1.437, 15.059], [0.534, 10.145, 6.728], [2.902, 4.169, 5.872], [2.411, 9.718, 8.467], [6.136, 6.039, 9.797], [6.595, 4.036, 5.212], [5.627, 0.497, 10.674], [0.008, 2.388, 6.764], [6.778, 7.301, 12.307], [9.092, 5.422, 11.998], [1.459, 4.843, 11.519], [3.954, 5.724, 11.176], [0.559, 6.25, 8.579], [9.084, 4.483, 5.81], [4.484, 9.225, 14.501], [1.488, 8.949, 7.382], [4.516, 3.871, 9.573], [8.576, 0.774, 6.23], [6.12, 1.372, 5.549], [6.996, 5.216, 7.511], [7.029, 0.372, 6.485], [2.429, 5.938, 10.708], [2.605, 8.134, 6.496], [6.599, 0.377, 8.109], [6.583, 7.89, 6.039], [10.706, -0.043, 18.918], [9.214, 0.148, 17.672], [7.486, 5.456, 23.177], [2.567, 0.208, 21.371], [5.054, 3.574, 19.131], [3.678, 8.955, 21.652], [7.289, 2.257, 16.284], [10.344, 3.706, 21.172], [4.988, 5.431, 16.411], [2.874, 5.417, 17.427], [8.341, 7.573, 14.91], [2.587, 1.772, 17.541], [5.044, 1.958, 23.141], [8.926, 3.747, 15.335], [1.092, 0.204, 22.758], [5.097, 0.208, 21.177], [10.293, 1.957, 23.132], [3.681, 1.957, 21.661], [8.928, 5.455, 21.649], [10.291, 5.46, 23.128], [7.488, 8.951, 23.177], [3.912, 1.856, 19.584], [2.235, 1.956, 23.185], [6.343, 0.202, 22.762], [5.095, 3.705, 21.177], [9.19, 8.845, 19.541], [9.302, 3.172, 17.362], [7.814, 3.703, 21.37], [4.93, 7.516, 18.971], [6.341, 7.203, 22.755], [2.535, 5.222, 15.518], [6.342, 3.704, 22.762], [8.93, 1.955, 21.654], [9.215, 5.35, 19.557], [4.147, 5.554, 19.398], [2.564, 3.706, 21.371], [1.747, 2.539, 15.997], [1.088, 8.541, 18.626], [10.342, 7.204, 21.166], [7.814, 0.204, 21.367], [1.094, 1.971, 18.927], [4.359, 0.79, 17.316], [2.04, 3.187, 14.163], [1.089, 3.705, 22.76], [5.78, 3.421, 13.366], [3.678, 5.457, 21.655], [2.234, 5.458, 23.179], [10.346, 0.209, 21.17], [1.073, 5.356, 18.425], [5.092, 7.203, 21.171], [7.487, 1.952, 23.181], [5.296, 0.253, 19.096], [11.067, 7.924, 15.88], [3.266, 7.406, 17.536], [7.699, 8.882, 18.027], [9.073, 2.017, 19.555], [4.695, 2.544, 15.22], [3.906, 9.169, 19.478], [6.459, 2.074, 19.046], [1.089, 7.205, 22.752], [6.288, 7.568, 17.565], [2.561, 7.206, 21.36], [5.044, 8.953, 23.127], [8.928, 8.954, 21.647], [10.291, 3.639, 19.009], [5.736, 5.46, 13.915], [7.812, 7.205, 21.36], [2.236, 8.952, 23.177], [10.334, 7.022, 19.03], [10.293, 8.956, 23.122], [5.042, 5.458, 23.132], [2.79, 7.09, 13.596], [7.196, 5.168, 15.971], [6.776, 0.117, 17.59], [1.986, 8.717, 16.802], [3.884, 5.857, 14.334], [2.182, 7.505, 11.109], [1.56, 10.495, 17.355], [0.121, 3.709, 13.801], [5.105, 7.701, 14.61], [6.051, 4.091, 11.594], [6.435, 9.023, 19.564], [6.362, 4.555, 17.915], [9.853, 5.504, 15.626], [3.669, 4.222, 13.454], [5.622, 10.13, 15.215], [6.737, 6.954, 14.042], [6.19, 5.07, 16.726], [9.548, 0.39, 14.52], [5.65, 1.284, 15.947], [3.54, 3.586, 17.816], [9.134, 7.384, 17.403], [10.315, 4.072, 11.921], [8.984, 8.182, 11.418], [8.012, 1.698, 17.908], [7.028, 9.764, 12.551]]}, "run_times": ["melt and quench of 2 cells with the learned potential PET-MAD, 64 runs (168 atoms): 2,254 to 6,858 s each on 4 vCPUs (AMD EPYC, Intel Xeon).", "r²SCAN relaxation, 124 runs (168 atoms): 97 to 1,110 s each on 16 vCPUs (AMD EPYC, Intel Xeon).", "HSE06 single point, 4 runs (168 atoms): 434 to 783 s each on 16 vCPUs (AMD EPYC, Intel Xeon)."]}